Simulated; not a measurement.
{"formula": "YF3", "space_group": "Cmcm", "property": "elastic stiffness", "method": {"name": "r²SCAN, from the stresses under strains of about 1% with the atoms relaxed, at 0 K", "program": "dft", "known_error": "In our tests of r²SCAN on semiconductors and insulators without moments, the bulk modulus was typically 6% from the measured one (167 crystals), and the shear modulus 4%, mostly too high (57)."}, "notes": ["The constants are the independent ones, in Voigt's notation, with x along a and y in the plane of a and b.", "The first three moduli are a polycrystal's, as Hill's means of Reuss's and Voigt's bounds, and they give the sound speeds and the Debye temperature. The hydrostatic bulk modulus is a single crystal's, in the limit of zero pressure. The minimum conductivity is Cahill's estimate of what vibrations alone would carry in the same solid fully disordered, at high temperature, and isn't the crystal's.", "An elastically stable crystal can still have unstable vibrations.", "The remaining notes are on the crystal's structure and ground state.", "The gap of a halide in r²SCAN is typically 25 to 35% too narrow, by our tests."], "structure": {"cell": {"a": 3.588, "b": 7.747, "c": 6.886}, "sites": [["Y", "4c", 0, 0.2511, 0.25], ["F", "4c", 0, 0.5506, 0.25], ["F", "8f", 0, 0.1565, 0.5663]], "relaxed_in": "r²SCAN", "starting_structure": "a calculated one from the Open Quantum Materials Database"}, "values": {"bulk_modulus_GPa": 117, "shear_modulus_GPa": 53.5, "young_modulus_GPa": 139, "poisson_ratio": 0.3, "elastically_stable": true, "elastic_constants_GPa": {"C11": 217, "C12": 86.0, "C13": 86.4, "C22": 169, "C23": 57.5, "C33": 223, "C44": 32.7, "C55": 74.1, "C66": 47.2}, "density_g_per_cm3": 5.06, "hydrostatic_bulk_modulus_GPa": 116, "bulk_modulus_bounds_GPa": [116, 119], "shear_modulus_bounds_GPa": [50.9, 56.1], "universal_anisotropy_index": 0.54, "bulk_over_shear_modulus": 2.19, "young_moduli_along_x_y_z_GPa": [157, 132, 184], "linear_compressibilities_along_x_y_z_per_TPa": [1.95, 4.0, 2.7], "longitudinal_sound_speed_km_per_s": 6.1, "transverse_sound_speed_km_per_s": 3.25, "mean_sound_speed_km_per_s": 3.63, "debye_temperature_K": 473, "minimum_lattice_thermal_conductivity_W_per_m_K": 1.3}, "measured": ["Measured on YF3 (orthorhombic YF3 type, Pnma): density 5.069 g/cm³ (X-ray density, X-ray diffraction).", "Measured on YF3 (Pnma): density 5.069 g/cm³.", "Measured on YF3 (Pnma): density 5.07 g/cm³."], "ground_state": {"method": "r²SCAN", "program": "dft", "energy_above_hull_meV_per_atom": 27, "magnetic_order": "none"}, "notes_on_the_results": {"notes": ["The remaining notes are on the crystal's structure and ground state.", "The crystal lies 27 meV per atom above another structure of this formula, a measured one (COD 4124705) in space group Pnma."]}, "run_times": {"this_property": ["r²SCAN relaxation in a fixed cell for the elastic constants, 6 runs (8 atoms, 240 k-points): from 6 s to 9 s (both of those: 4 steps) on 16 vCPUs (AMD EPYC), summing to 44 s.", "r²SCAN relaxation in a fixed cell for the elastic constants (8 atoms, 240 k-points, 2 steps): 9 s on 4 vCPUs (AMD EPYC).", "Together these used 12 vCPU-minutes."]}}